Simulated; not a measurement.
{"step": "AlCl* → Al* + Cl*", "face": "Ru(0001)", "about": "Part of a network of reactions for the thermal atomic layer deposition of Ru on itself. The slab was cut from the crystal at rev-vdW-DF2's lattice (a = 2.711, c = 4.276 Å), and is 6.4 Å thick, with its lowest 50% of atoms held. In rev-vdW-DF2's tests of this slab with Cl, CO and an adatom, a finer k-mesh than the energies' moved an energy of adsorption by up to 0.01 eV (0.5%), a wider cell (where the site was the same) by 0.01 eV (0.6%), and more held layers by 0.07 eV (3.3%), where the percentages are of those energies' mean size.", "method": "Plane-wave PAW DFT in our DFT code. rev-vdW-DF2 made the structures and vibrations, from starts that learned potentials proposed, and r²SCAN+rVV10, optB88-vdW and RPBE are single points on those structures. optB88-vdW is close kin to rev-vdW-DF2, so their agreement shows little, and RPBE has no dispersion, so it binds large fragments too weakly. A star marks what is adsorbed. Each fragment is alone in its cell on a clean face, where a film that grows is crowded and rough. Energies are electronic, with no zero-point energy unless they say so. The slab is Ru64, with its lowest 32 atoms held, in a cell of 1.02 nm² by 22.5 Å, with a dipole correction. Its k-mesh is 2×2 shifted for structures and 3×3 shifted for energies, which are extrapolated from a Gaussian smearing of 0.2 eV. Each energy had a search for lower electronic states. rev-vdW-DF2's also tested for a magnet, and the other methods have spin only where it found one. Wavenumbers are with the slab held still, so by the reduced mass the stretch of a bond to one of its atoms is too low, by up to about half where that atom is much the lighter. Reactants and products are each at their lowest found, and apart, from runs that aren't among those timed here. Free molecules and solids were relaxed in rev-vdW-DF2 too, in cells and meshes of their own, and each method has one cutoff for them and the slab. Atoms count as bonded within 1.22 times the sum of their covalent radii plus 0.1 Å, and hollows of different stacking aren't told apart.", "search": "The learned potential PET-MAD began 18 scans and 40 guesses with the bonds half made, and refined the lowest, which it also tried at 24 other places. Another learned potential climbed from 32 copies of the lowest tops. DFT tried 4 of the lowest paths, and a lower one may exist. Moves between sites and conformers are taken to be faster than the step. One calculator jumped between all these structures, which is the likely cause of any warning on its trajectory's energy.", "known_errors": ["Against 15 barriers of small molecules on Ru, Rh, Ir and NiAl, derived from measurements (three are those of functionals that match molecular beams, one of them RPBE), the mean absolute error was 0.41 eV (46% of the mean size) in rev-vdW-DF2, 0.50 (55%) in r²SCAN+rVV10, 0.35 (39%) in optB88-vdW and 0.16 (18%) in RPBE. On average rev-vdW-DF2 put the 7 from the gas 0.56 eV (77%) too low, the 5 splittings on the surface 0.29 eV (31%) too low and the 3 recombinations 0.28 eV (22%) too high. In rev-vdW-DF2, 29 differences between them of over 0.2 eV (0.87 on average) were 58% off, and 86% had the right sign. So rev-vdW-DF2 missed our pass mark (0.2 eV and 25%, with differences under 50% off and 85% right in sign). RPBE met it. Trends between faces are barely tested. No measured case had a halogen, a precursor or a large ligand, or was on Mo or a silicide.", "In all 26 whole reactions that were checked against tabulated enthalpies (of metal halides, carbonyls and RuO₄), all four methods put the way from the gaseous precursor to the film too far uphill, by a mean 1.6 to 1.9 eV a molecule (47% to 57% of the mean size). Their spread doesn't show this error, and how it's shared among the steps is unknown.", "A random 162 steps were searched again on PET-MAD alone, about three times as hard and from another seed. In rev-vdW-DF2 its top was over 0.1 eV lower (about 14% of a typical barrier) in 24, and that much higher in 11. Only 10 of the lower ones were converged saddles that lead to the products, and those were at most 0.5 eV lower.", "As a test of the program alone, VASP made r²SCAN+rVV10 single points on the same structures for 1099 steps of smaller fragments without spin. Its barriers differed from our DFT code's by a mean 0.004 eV (0.6% of their mean size), and by at most 0.03."], "outcome": "The top is a saddle that was converged on DFT's forces, with a negative curvature along its mode. DFT relaxations from its two sides gave the structures before and after it. Those could stop at 0.05 eV/Å, so either may be a shelf and no true minimum.", "top_above_the_reactants_eV": {"rev-vdW-DF2": 0.56, "r²SCAN+rVV10": 0.6, "optB88-vdW": 0.61, "RPBE": 0.96, "range": "0.40 eV, 59% of their mean size (0.05 eV without RPBE)"}, "top_above_the_free_molecule_eV": {"rev-vdW-DF2": -2.5, "r²SCAN+rVV10": -2.97, "optB88-vdW": -2.39, "RPBE": -1.67, "range": "1.30 eV, 55% of their mean size (0.58 eV without RPBE)", "signs": "agree"}, "reaction_energy_eV": {"rev-vdW-DF2": 0.09, "r²SCAN+rVV10": 0.08, "optB88-vdW": 0.19, "RPBE": 0.59, "range": "0.51 eV, 215% of their mean size (0.11 eV without RPBE)", "signs": "agree"}, "rates": {"about": "By transition-state theory, at kT/h over the highest in free energy of the top and the two sides, with no tunnelling, diffusion or count of equivalent paths. Where two fragments meet, a constant is per site, and is to be multiplied by both coverages. The adsorbate's atoms vibrate harmonically on a rigid slab, with imaginary modes and those under 50 cm⁻¹ raised to that, which understates the entropy of what is loosely bound.", "°C": [200, 300, 400], "forward": {"rev-vdW-DF2_zero_point_change_to_the_top_eV": -0.01, "rev-vdW-DF2_prefactor_over_the_top_at_300_°C_per_s": "1.2e+12", "log10_rate_constant_per_s": {"rev-vdW-DF2": [6.2, 7.3, 8.0], "r²SCAN+rVV10": [5.9, 7.0, 7.7], "optB88-vdW": [5.7, 6.8, 7.6], "RPBE": [1.9, 3.7, 5.0], "range": [4.3, 3.6, 3.0], "range_without_RPBE": [0.5, 0.5, 0.4]}}, "backward": {"rev-vdW-DF2_zero_point_change_to_the_top_eV": -0.02, "rev-vdW-DF2_prefactor_over_the_top_at_300_°C_per_s": "9.2e+12", "log10_rate_constant_per_s": {"rev-vdW-DF2": [8.1, 9.0, 9.6], "r²SCAN+rVV10": [7.6, 8.6, 9.2], "optB88-vdW": [8.6, 9.4, 9.9], "RPBE": [9.1, 9.8, 10.3], "range": [1.5, 1.2, 1.1], "range_without_RPBE": [1.0, 0.8, 0.7]}}, "from_the_gas": {"about": "Of an ideal gas that is trapped at every collision, and then either leaves or takes this step, on 15 sites a nm².", "collisions_per_site_and_s_at_10_Pa": [10000.0, 9300.0, 8600.0], "log10_chance_per_collision": {"rev-vdW-DF2": [0.0, 0.0, 0.0], "r²SCAN+rVV10": [0.0, 0.0, 0.0], "optB88-vdW": [0.0, 0.0, 0.0], "RPBE": [0.0, 0.0, 0.0], "range": [0.0, 0.0, 0.0], "range_without_RPBE": [0.0, 0.0, 0.0]}}}, "in_rev-vdW-DF2": {"apart": {"AlCl*": "Al to 3 Ru", "Al*": "Al to 3 Ru", "Cl*": "Cl to 3 Ru"}, "along_the_path": {"before": {"eV_against_the_top_on_the_structures_mesh": -0.18, "parting_Al1–Cl2_Å": 2.22, "bonded": "Al to 3 Ru; Cl to 1 Ru"}, "top": {"eV_against_the_top_on_the_structures_mesh": 0.0, "parting_Al1–Cl2_Å": 2.66, "bonded": "Al to 3 Ru; Cl to 1 Ru"}, "after": {"eV_against_the_top_on_the_structures_mesh": -0.29, "parting_Al1–Cl2_Å": 3.58, "bonded": "Al to 3 Ru; Cl to 3 Ru"}}, "at_the_top": {"bonds_to_the_slab_Å": {"Al1–Ru(s)": [2.48, 2.48, 2.59], "Cl2–Ru(s)": [2.43]}, "own_bonds_Å": {"Al1–Cl2": 2.66}, "bader_charge_e": 0.57, "bader_charges_e": {"Al1": 1.15, "Cl2": -0.58}, "work_function_eV": {"clean": 5.3, "with_it": 4.96}, "d_band_centre_of_the_bonded_atoms_when_clean_eV": -1.46, "largest_move_of_a_slab_atom_Å": 0.09, "wavenumbers_cm-1": "123i 43 135 168 237 274", "structure_Å": "Al1 0.00 0.00 1.93; Cl2 -2.29 -1.31 2.23; Ru(s) -1.48 -0.86 -0.02; Ru(s) 1.35 -0.87 0.04; Ru(s) -0.08 1.61 0.04"}}, "notes": ["No barrier was sought between the gas and its adsorbed state."], "run_times": ["a search for a fragment's poses with the learned potential PET-MAD (66 atoms): 81 s on 16 vCPUs (AMD EPYC).", "a search for a step's saddles with the learned potential PET-MAD (66 atoms): 364 s on 16 vCPUs (AMD EPYC).", "rev-vdW-DF2 search for a saddle and its ends in our DFT code, with the learned potential PET-MAD choosing the steps, 2 runs (66 atoms): 538 to 923 s each on 16 vCPUs (AMD EPYC, Intel Xeon).", "rev-vdW-DF2 relaxation of a slab in our DFT code (64 atoms): 29 s on 16 vCPUs (AMD EPYC).", "rev-vdW-DF2 single point on a slab in our DFT code, with a search for lower electronic states, 3 runs (64 to 66 atoms): 16 to 310 s each on 16 vCPUs (AMD EPYC).", "r²SCAN+rVV10 single point on a slab in our DFT code, with a search for lower electronic states, 2 runs (64 to 66 atoms): 130 to 426 s each on 16 vCPUs (AMD EPYC, Intel Xeon).", "optB88-vdW single point on a slab in our DFT code, with a search for lower electronic states, 2 runs (64 to 66 atoms): 32 to 121 s each on 16 vCPUs (AMD EPYC, Intel Xeon).", "RPBE single point on a slab in our DFT code, with a search for lower electronic states, 2 runs (64 to 66 atoms): 24 to 34 s each on 16 vCPUs (AMD EPYC).", "searches for saddles and their ends with a learned potential, and not DFT (66 atoms): 13 s on one shared H100.", "rev-vdW-DF2 force constants of an adsorbate by finite differences in our DFT code (66 atoms): 146 s on 16 vCPUs (AMD EPYC)."]}